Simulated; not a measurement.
{"formula": "Sr2CaI6", "space_group": "C2/m", "property": "refractive index and optical absorption", "method": {"name": "r²SCAN+rVV10 by independent particles, moved to HSE06's gap, without excitons, local fields, phonons or spin–orbit coupling", "program": "dft", "known_error": "In our tests on 54 crystals with direct gaps over 1.2 eV, it missed the refractive index measured below the gap by 3% on average, while Abbe numbers were about a quarter too high, and absorption near the edge was often only half the measured."}, "notes": ["Local fields would lower the index and the absorption most for light polarised perpendicular to its layers. In our tests on four layered semiconductors, that index less the one within the layers was 0.2 to 0.6 too high, so a large birefringence may be half the real one, and a small one many times too small or of the wrong sign. If p, d or f levels of I form a band edge, spin–orbit coupling mixes them, which can brighten a weak or forbidden transition, though not one that parity forbids.", "The onsets rest on HSE06's gap, which is too narrow in such halides, and leave out excitons, which lower a real edge and so take back part of that error. In our tests on five, that gap lay from 1.5 eV under the measured edge of absorption to 0.3 above it.", "Coordinates of k are in the reciprocal axes of the conventional cell.", "The remaining notes are on the crystal's structure and ground state.", "The gap of a halide in r²SCAN+rVV10 is typically 25 to 35% too narrow, by our tests.", "With spin–orbit coupling a gap in r²SCAN+rVV10 is usually too narrow, so it needn't be nearer the real one than the gap without."], "caution": "Some of these results are doubtful; see the notes after them.", "structure": {"cell": {"a": 19.337, "b": 4.654, "c": 8.851, "beta": 98.27}, "sites": [["Sr", "4i", 0.3341, 0, 0.6728], ["Ca", "2a", 0, 0, 0], ["I", "4i", 0.1638, 0, 0.0672], ["I", "4i", 0.1633, 0, 0.5855], ["I", "4i", 0.4955, 0, 0.2405]], "relaxed_in": "r²SCAN+rVV10", "starting_structure": "a calculated one from the Alexandria database"}, "values": {"refractive_index_at_long_wavelengths": 1.89, "electronic_permittivity": 3.56, "refractive_index_at_589_nm": 1.94, "refractive_index_at_589_nm_by_polarisation": {"at 39° from c": 1.93, "along b": 1.94, "at 47° from a": 1.94}, "birefringence_at_long_wavelengths": 0.017, "birefringence_at_589_nm": 0.019, "abbe_number": 25, "onset_of_direct_absorption_at_1_per_μm_eV": 5.24, "onset_above_band_gap_eV": 0.69, "onset_of_direct_absorption_at_10_per_μm_eV": 5.44, "direct_absorption_at_589_nm_per_μm": 0, "efficiency_of_an_ideal_solar_cell_0.5_μm_thick_by_direct_absorption_percent": 0.0}, "ground_state": {"method": "r²SCAN+rVV10", "program": "dft", "energy_above_hull_meV_per_atom": 14, "magnetic_order": "none"}, "notes_on_the_results": {"notes": ["Every transition is moved up by 0.60 eV, which makes the least direct gap 4.72 eV, as in HSE06. The band gap in HSE06 is 4.55 eV, and without phonons nothing is absorbed between the two.", "The transition across r²SCAN+rVV10's least direct gap, at a point near k = (0.45, 0, 0.03), is weak: its Kane energy 2|p|²/m is 0.01 eV, as a mean over polarisations. The first transition at that point whose mean Kane energy is 1 eV or more lies 0.63 eV higher.", "Direct absorption that is under 1 per μm, but can still matter in a thick piece, begins at the least direct gap of 4.72 eV.", "The polarisations' onsets lie close together: their spread, from where one reaches 1 per μm to where all do, is 0.04 eV.", "Up to 12 eV, the mean ε₂, smoothed by 0.1 eV, has peaks of 5.7 at 5.9 eV and 6.7 at 7.8 eV.", "Spin–orbit coupling, which is left out, narrows the least direct gap by 0.27 eV, and may move the onsets by as much."]}, "run_times": {"this_property": ["HSE06 single point with band energies (9 atoms, 15 k-points, bands at 6 k-points): 25 s on 16 vCPUs (Intel Xeon).", "r²SCAN+rVV10 single point with independent-particle optics (9 atoms, 48 k-points, 147 bands, k·p interpolation between the k-points): 2.9 min on 4 vCPUs (Intel Xeon).", "r²SCAN+rVV10 single point with independent-particle optics (9 atoms, 48 k-points, 1 k-point for the optics, 45 empty bands): 80 s on 4 vCPUs (Intel Xeon).", "Together these used 24 vCPU-minutes."]}}